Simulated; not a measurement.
{"formula": "Sr2Sn3O8", "space_group": "C2/m", "property": "Mössbauer parameters", "of": {"nucleus": "119Sn"}, "method": {"name": "r²SCAN", "program": "dft", "known_error": "In our tests its isomer shifts missed 27 measured ones by 0.12 mm/s on average, and its splittings were typically a quarter off, and too large for tin(II)."}, "notes": ["The parameters are for atoms at rest. Velocities are for the γ ray of 23.87 keV. The splitting has the sign of eQVzz, for the excited level's tabulated quadrupole moment Q of −132 mb (Stone, IAEA, INDC(NDS)-0833, 2021). A site's number counts its element's sites in the structure's order.", "The isomer shift is against CaSnO₃ or SnO₂, from the density at the nucleus by a straight line that is fitted to the measured shifts of 27 sites. How well it ranks similar crystals hasn't been tested.", "Spin–orbit coupling is left out, which can move the gradients at and beside Sn. In our tests it moved some heavy elements' by next to nothing, and Bi's in Bi₂Se₃ by over half.", "The remaining notes are on the crystal's structure and ground state.", "The gap in r²SCAN is typically 20 to 30% too narrow, by our tests."], "values": {"sites": {"Sn1": {"isomer_shift_mm_per_s": 0.19, "quadrupole_splitting_mm_per_s": -0.81, "Vzz_1e21_V_per_m2": 8.96, "asymmetry": 0.78, "Vzz_axis": "at 77° to its shortest bond (to O)"}, "Sn2": {"isomer_shift_mm_per_s": 0.25, "quadrupole_splitting_mm_per_s": -0.7, "Vzz_1e21_V_per_m2": 8.23, "asymmetry": 0.43, "Vzz_axis": "at 49° to its shortest bond (to O)"}}, "mean_isomer_shift_mm_per_s": 0.23}, "structure": {"cell": {"a": 11.925, "b": 6.432, "c": 5.405, "beta": 110.43}, "sites": [["Sr", "4i", 0.2804, 0, 0.8384], ["Sn", "2a", 0, 0, 0], ["Sn", "4h", 0, 0.2609, 0.5], ["O", "4i", 0.0965, 0, 0.4083], ["O", "4i", 0.3932, 0, 0.5375], ["O", "8j", 0.1012, 0.2183, 0.8915]], "relaxed_in": "r²SCAN", "starting_structure": "a guess, made by putting other elements into a structure that a learned potential had relaxed, and scaling its cell"}, "ground_state": {"method": "r²SCAN", "program": "dft", "energy_above_hull_meV_per_atom": 20, "magnetic_order": "none"}, "notes_on_the_results": {"notes": ["By Löwdin's projections, Sn1's valence shell holds 0.82 s and 1.47 p electrons, of which the p orbital along the axis of Vzz holds 0.47 electrons, and the two across it 0.50 each on average; Sn2's valence shell holds 0.82 s and 1.47 p electrons, of which the p orbital along the axis of Vzz holds 0.48 electrons, and the two across it 0.50 each on average. These counts move charge from anions to cations, so they compare only between sites with like neighbours, and to about 0.03 electron. In our tests an imbalance of under 0.2 electron followed the gradient poorly. In a few test crystals an s electron was worth about +3.6 mm/s of shift, and a p electron −0.4."]}, "run_times": {"this_property": ["r²SCAN single point with electric field gradients (13 atoms, 216 k-points): 14 s on 4 vCPUs (AMD EPYC).", "r²SCAN single point (13 atoms, 216 k-points): 24 s on 4 vCPUs (AMD EPYC).", "Together these used 2.5 vCPU-minutes."]}}